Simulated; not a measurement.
{"formula": "Ti4O5", "space_group": "I4/m", "property": "magnetic ground state among collinear orders", "method": {"name": "r²SCAN+U (U = 1.4 eV on Ti)", "program": "dft", "known_error": "On oxides and halides with a U in our tests, it told rightly whether a magnet has a net moment or is an antiferromagnet in 158 of 184, missed measured ordered moments by 0.3 μB on average, and gave an order to 10 of 11 that really have none."}, "notes": ["The moments are spins alone, and a site's is that within a sphere whose radius is about 0.4 of its atom's shortest bond.", "A U can give moments to a compound with one d electron that really has none, as it does the metal SrVO₃, and VO₂, whose ions really pair."], "caution": "Some of these results are doubtful; see the notes after them.", "structure": {"cell": {"a": 6.704, "c": 4.228}, "sites": [["Ti", "8h", 0.1055, 0.2852, 0], ["O", "2a", 0, 0, 0], ["O", "8h", 0.187, 0.59, 0]], "relaxed_in": "r²SCAN+U (U = 1.4 eV on Ti)", "starting_structure": "a calculated one from the Materials Project"}, "values": {"magnetic_order": "antiferromagnetic", "kind_of_order_is_decided_in_this_method": true, "net_moment_μB_per_formula_unit": 0.0, "site_moments_μB": {"Ti": [0.88, -0.88, 0.78, -0.78]}, "list_of_orders": [{"order": "the ground state's order (spins opposed in half of the Ti–Ti pairs at 2.88 Å, all at 2.91 Å, all at 4.08 Å, none at 4.23 Å and half at 4.26 Å)", "energy_meV_per_magnetic_atom": -328}, {"order": "spins opposed in all of the Ti–Ti pairs at 2.88 Å, all at 2.91 Å, none at 4.08 Å, none at 4.23 Å and all at 4.26 Å", "energy_meV_per_magnetic_atom": -282}, {"order": "spins opposed in none of the Ti–Ti pairs at 2.88 Å, all at 2.91 Å, none at 4.08 Å, none at 4.23 Å and none at 4.26 Å (0.6 μB on Ti)", "energy_meV_per_magnetic_atom": -250}, {"order": "spins opposed in half of the Ti–Ti pairs at 2.88 Å, half at 2.91 Å, all at 4.08 Å, all at 4.23 Å and all at 4.26 Å", "energy_meV_per_magnetic_atom": -238}, {"order": "parallel spins", "energy_meV_per_magnetic_atom": 0}]}, "ground_state": {"method": "r²SCAN+U", "program": "dft", "energy_above_hull_meV_per_atom": 10}, "notes_on_the_results": {"notes": ["By their coarse meshes of k-points, the list's energies can be several meV off.", "In r²SCAN the crystal comes out with no moments instead.", "The lowest calculated mixture of competing phases rests on the fitted energy of Ti, with which that metal's compounds are usually off by 0.1 eV for each of its atoms, and seldom by over 0.3. Alloys and other metal-rich compounds of Ti are left out in r²SCAN+U, and one of them might lower the mixture.", "Spins are opposed in half of the Ti–Ti pairs at 2.88 Å and in all at 2.91 Å. The spins form alternating (110) layers, 1.0 to 1.7 Å apart. The pairs that O bridges at over 140° are Ti–O–Ti at 4.08 Å (180°), all opposed; Ti–O–Ti at 4.23 Å (168°), all parallel; and Ti–O–Ti at 4.26 Å (177°), half opposed.", "This is the lowest state found from 17 collinear starts. The list's distances and energies, per Ti, are from rougher runs with fewer k-points, on one structure close to the final one. With the two compared states relaxed and with the full k-points, this state lies 231 meV per Ti below parallel spins. The list leaves out further states, from −161 up. In the list, the states at −250 and 0 are metals.", "In its magnetic order, a distortion strains the crystal by up to 1.7% and shifts atoms by up to 0.03 Å, which is averaged out in the structure that is given. Before that averaging, half of Ti has 6 O at 2.05 to 2.16 Å and half has 6 O at 2.03 to 2.14 Å.", "The electrons with a U may settle in several states, and this is the lowest that a search found in this cell."]}}